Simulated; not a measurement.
{"formula": "Nb4Ru4Ir", "space_group": "I4/mmm", "property": "Bader charges", "method": {"name": "r²SCAN, with Bader's analysis of the density", "program": "our DFT code", "known_error": "In our tests on over 100 crystals, our DFT code's and VASP's mean charges of an element differed by 0.01 e in the median, and by about 0.3 e at most, in perchlorates, where our DFT code's match a calculation with all the electrons."}, "notes": ["A Bader charge is not an oxidation state: in a salt it's usually smaller, and in an alloy it also counts how the atoms share the space.", "Our own script averages the atoms' charges, and gives any maximum of the density on a bond between two like atoms of a non-metal or metalloid to those atoms.", "Electrons between the atoms, as in an electride, count as an atom's unless the density has a maximum there.", "The values leave out spin–orbit coupling."], "values": {"mean_charges_e": {"Nb": 0.96, "Ru": -0.7, "Ir": -1.03}, "mean_basin_volumes_Å3": {"Nb": 14.3, "Ru": 16.6, "Ir": 17.3}}, "structure": {"cell": {"a": 8.459, "c": 3.933}, "sites": [["Nb", "8i", 0.3106, 0, 0], ["Ru", "8h", 0.3359, 0.3359, 0], ["Ir", "2a", 0, 0, 0]], "relaxed_in": "r²SCAN", "starting_structure": "a calculated one from the Alexandria database"}, "ground_state": {"method": "r²SCAN", "program": "our DFT code", "energy_above_hull_meV_per_atom": 78, "magnetic_order": "none"}, "run_times": {"this_property": ["Our DFT code, r²SCAN single point with Bader charges (9 atoms, 648 k-points): 28 s on 4 vCPUs (AMD EPYC)."]}}